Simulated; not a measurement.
{"step": "Co(Me-amd)* → Co(CH3NC(CH3)NCH2)* + H*", "abbreviations": {"Me-amd": "N,N'-dimethylacetamidinate, C4H9N2"}, "face": "Co(0001)", "about": "Part of a network of reactions for the thermal atomic layer deposition of Co on itself. The slab was cut from the crystal at rev-vdW-DF2's lattice (a = 2.478, c = 4.003 Å), and is 6.0 Å thick, with its lowest 50% of atoms held. It's a magnet in rev-vdW-DF2, with up to 1.7 μB on an atom, and the learned potentials that proposed its structures take no spin. In rev-vdW-DF2's tests of this slab with Cl, CO and an adatom, a finer k-mesh than the energies' moved an energy of adsorption by up to 0.02 eV (1.2%), a wider cell (where the site was the same) by 0.01 eV (0.7%), and more held layers by 0.02 eV (0.9%), where the percentages are of those energies' mean size. r²SCAN+rVV10 makes the clean slab a stronger magnet than rev-vdW-DF2 does (1.80 μB an atom against 1.67), and can stand apart on it: counted from CH₄ and H₂, it puts a C atom 0.67 eV higher, against at most 0.13 on the pure metals without spin.", "method": "Plane-wave PAW DFT in our DFT code. rev-vdW-DF2 made the structures and vibrations, from starts that learned potentials proposed, and r²SCAN+rVV10, optB88-vdW and RPBE are single points on those structures. optB88-vdW is close kin to rev-vdW-DF2, so their agreement shows little, and RPBE has no dispersion, so it binds large fragments too weakly. A star marks what is adsorbed. Each fragment is alone in its cell on a clean face, where a film that grows is crowded and rough. Energies are electronic, with no zero-point energy unless they say so. The slab is Co64, with its lowest 32 atoms held, in a cell of 0.85 nm² by 22.5 Å, with a dipole correction. Its k-mesh is 2×2 shifted for structures and 3×3 shifted for energies, which are extrapolated from a Gaussian smearing of 0.2 eV. Each energy had a search for lower electronic states. rev-vdW-DF2's also tested for a magnet, and the other methods have spin only where it found one. Wavenumbers are with the slab held still, so by the reduced mass the stretch of a bond to one of its atoms is too low, by up to about half where that atom is much the lighter. Reactants and products are each at their lowest found, and apart, from runs that aren't among those timed here. Atoms count as bonded within 1.22 times the sum of their covalent radii plus 0.1 Å, and hollows of different stacking aren't told apart.", "search": "The learned potential PET-MAD began 18 scans and 40 guesses with the bonds half made, and refined the lowest, which it also tried at 24 other places. Another learned potential climbed from 32 copies of the lowest tops. DFT tried 4 of the lowest paths, and a lower one may exist. Moves between sites and conformers are taken to be faster than the step. One calculator jumped between all these structures, which is the likely cause of any warning on its trajectory's energy.", "known_errors": ["Against 15 barriers of small molecules on Ru, Rh, Ir and NiAl, derived from measurements (three are those of functionals that match molecular beams, one of them RPBE), the mean absolute error was 0.41 eV (46% of the mean size) in rev-vdW-DF2, 0.50 (55%) in r²SCAN+rVV10, 0.35 (39%) in optB88-vdW and 0.16 (18%) in RPBE. On average rev-vdW-DF2 put the 7 from the gas 0.56 eV (77%) too low, the 5 splittings on the surface 0.29 eV (31%) too low and the 3 recombinations 0.28 eV (22%) too high. In rev-vdW-DF2, 29 differences between them of over 0.2 eV (0.87 on average) were 58% off, and 86% had the right sign. So rev-vdW-DF2 missed our pass mark (0.2 eV and 25%, with differences under 50% off and 85% right in sign). RPBE met it. Trends between faces are barely tested. No measured case had a halogen, a precursor or a large ligand, or was on Mo or a silicide.", "In all 26 whole reactions that were checked against tabulated enthalpies (of metal halides, carbonyls and RuO₄), all four methods put the way from the gaseous precursor to the film too far uphill, by a mean 1.6 to 1.9 eV a molecule (47% to 57% of the mean size). Their spread doesn't show this error, and how it's shared among the steps is unknown.", "A random 162 steps were searched again on PET-MAD alone, about three times as hard and from another seed. In rev-vdW-DF2 its top was over 0.1 eV lower (about 14% of a typical barrier) in 24, and that much higher in 11. Only 10 of the lower ones were converged saddles that lead to the products, and those were at most 0.5 eV lower.", "As a test of the program alone, VASP made r²SCAN+rVV10 single points on the same structures for 1099 steps of smaller fragments without spin. Its barriers differed from our DFT code's by a mean 0.004 eV (0.6% of their mean size), and by at most 0.03."], "outcome": "The top is a saddle that was converged on DFT's forces, with a negative curvature along its mode. DFT relaxations from its two sides gave the structures before and after it. Those could stop at 0.05 eV/Å, so either may be a shelf and no true minimum.", "top_above_the_reactants_eV": {"rev-vdW-DF2": 0.58, "r²SCAN+rVV10": 0.57, "optB88-vdW": 0.67, "RPBE": 0.69, "range": "0.12 eV, 19% of their mean size (0.10 eV without RPBE)"}, "reaction_energy_eV": {"rev-vdW-DF2": -0.33, "r²SCAN+rVV10": -0.39, "optB88-vdW": -0.21, "RPBE": -0.41, "range": "0.20 eV, 60% of their mean size (0.18 eV without RPBE)", "signs": "agree"}, "rates": {"about": "By transition-state theory, at kT/h over the highest in free energy of the top and the two sides, with no tunnelling, diffusion or count of equivalent paths. Where two fragments meet, a constant is per site, and is to be multiplied by both coverages. The adsorbate's atoms vibrate harmonically on a rigid slab, with imaginary modes and those under 50 cm⁻¹ raised to that, which understates the entropy of what is loosely bound.", "°C": [200, 300, 400], "forward": {"rev-vdW-DF2_zero_point_change_to_the_top_eV": -0.17, "rev-vdW-DF2_prefactor_over_the_top_at_300_°C_per_s": "9.1e+12", "log10_rate_constant_per_s": {"rev-vdW-DF2": [8.6, 9.4, 10.0], "r²SCAN+rVV10": [8.6, 9.4, 10.0], "optB88-vdW": [7.6, 8.6, 9.3], "RPBE": [7.4, 8.5, 9.2], "range": [1.2, 0.9, 0.8], "range_without_RPBE": [1.0, 0.8, 0.7]}}, "backward": {"rev-vdW-DF2_zero_point_change_to_the_top_eV": 0.03, "rev-vdW-DF2_prefactor_over_the_top_at_300_°C_per_s": "4.3e+12", "log10_rate_constant_per_s": {"rev-vdW-DF2": [2.6, 4.4, 5.6], "r²SCAN+rVV10": [2.0, 3.9, 5.2], "optB88-vdW": [2.9, 4.6, 5.8], "RPBE": [0.6, 2.7, 4.2], "range": [2.3, 1.9, 1.6], "range_without_RPBE": [0.9, 0.7, 0.6]}}}, "in_rev-vdW-DF2": {"apart": {"Co(Me-amd)*": "Co to 3 Co; N to 1 Co (×2)", "Co(CH3NC(CH3)NCH2)*": "Co to 3 Co; C to 2 Co; N to 1 Co", "H*": "H to 3 Co"}, "along_the_path": {"before": {"eV_against_the_top_on_the_structures_mesh": -0.44, "parting_C2–H4_Å": 1.12, "bonded": "Co to 3 Co; N to 2 Co"}, "top": {"eV_against_the_top_on_the_structures_mesh": 0.0, "parting_C2–H4_Å": 1.51, "bonded": "Co to 3 Co; C to 1 Co; H to 1 Co; N to 2 Co"}, "after": {"eV_against_the_top_on_the_structures_mesh": -0.81, "parting_C2–H4_Å": 2.8, "bonded": "Co to 3 Co; C to 2 Co; H to 3 Co; H to 1 Co; N to 1 Co"}}, "at_the_top": {"bonds_to_the_slab_Å": {"Co1–Co(s)": [2.22, 2.23, 2.35], "C2–Co(s)": [2.1], "H4–Co(s)": [1.56], "N6–Co(s)": [2.02, 2.3]}, "own_bonds_Å": {"C2–N6": 1.44, "N6–C7": 1.37, "C7–C8": 1.51, "Co1–N12": 1.91, "C7–N12": 1.33, "N12–C13": 1.46}, "bader_charge_e": -0.34, "bader_charges_e": {"Co1": 0.29, "C2": 0.2, "N6": -1.1, "C7": 0.96, "C8": 0.01, "N12": -1.13, "C13": 0.32}, "work_function_eV": {"clean": 5.21, "with_it": 3.67}, "d_band_centre_of_the_bonded_atoms_when_clean_eV": -1.39, "moment_of_the_cell_μB": {"clean": 106.89, "with_it": 107.7}, "largest_move_of_a_slab_atom_Å": 0.21, "wavenumbers_cm-1": "938i 59 74 92 107 126 141 175 190 212 218 273 294 330 363 431 500 528 532 616 721 813 954 996 1012 1066 1076 1118 1136 1170 1316 1349 1378 1402 1409 1428 1441 1460 1475 1759 2896 2922 2939 2962 2970 2998 3014 3044", "structure_Å": "Co1 0.00 0.00 1.68; C2 -4.35 1.22 2.10; H3 -4.93 0.80 2.93; H4 -5.58 0.85 1.29; H5 -4.22 2.29 2.28; N6 -3.10 0.55 1.86; C7 -2.66 -0.39 2.76; C8 -3.64 -1.15 3.62; H9 -3.66 -0.75 4.65; H10 -4.65 -1.12 3.20; H11 -3.35 -2.20 3.68; N12 -1.36 -0.64 2.86; C13 -0.90 -1.76 3.69; H14 0.20 -1.78 3.68; H15 -1.25 -2.73 3.29; H16 -1.23 -1.66 4.73; Co(s) -1.03 -0.88 -0.08; Co(s) 1.48 -0.81 0.05; Co(s) 0.24 1.43 -0.02; Co(s) -4.78 1.36 0.05; Co(s) -3.49 -0.80 0.05; Co(s) -2.23 1.29 0.20"}}, "run_times": ["a search for a fragment's poses with the learned potential PET-MAD (80 atoms): 812 s on 16 vCPUs (Intel Xeon).", "a search for a step's saddles with the learned potential PET-MAD (80 atoms): 1,358 s on 16 vCPUs (AMD EPYC).", "rev-vdW-DF2 search for a saddle and its ends in our DFT code, with the learned potential PET-MAD choosing the steps, 2 runs (80 atoms): 638 to 3,660 s each on 16 vCPUs (AMD EPYC, Intel Xeon).", "rev-vdW-DF2 relaxation of a slab in our DFT code (64 atoms): 82 s on 16 vCPUs (Intel Xeon).", "rev-vdW-DF2 single point on a slab in our DFT code, with a search for lower electronic states, 3 runs (64 to 80 atoms): 138 to 294 s each on 16 vCPUs (Intel Xeon).", "r²SCAN+rVV10 single point on a slab in our DFT code, with a search for lower electronic states, 2 runs (64 to 80 atoms): 241 to 339 s each on 16 vCPUs (AMD EPYC).", "optB88-vdW single point on a slab in our DFT code, with a search for lower electronic states, 2 runs (64 to 80 atoms): 239 to 277 s each on 16 vCPUs (AMD EPYC, Intel Xeon).", "RPBE single point on a slab in our DFT code, with a search for lower electronic states, 2 runs (64 to 80 atoms): 124 to 306 s each on 16 vCPUs (AMD EPYC, Intel Xeon).", "searches for saddles and their ends with a learned potential, and not DFT (80 atoms): 24 s on one shared H100.", "rev-vdW-DF2 force constants of an adsorbate by finite differences in our DFT code, 3 runs (80 atoms): 879 to 2,113 s each on 16 vCPUs (AMD EPYC, Intel Xeon)."]}